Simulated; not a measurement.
{"formula": "ZnGa4Sn", "space_group": "C2/m", "property": "plasma frequency and Fermi velocity", "method": {"name": "r²SCAN", "program": "The DFT code and BoltzTraP2 26.3.1", "known_error": "In our tests on 28 metals, its plasma frequencies missed the measured ones by 13% in the median and were mostly too high, most of all in the magnets Fe and FeSn, at 1.7 and 2.6 times the measured."}, "notes": ["BoltzTraP2 interpolated the bands from 5868 irreducible k-points. The sums over the Fermi surface are at 300 K, without spin–orbit coupling. The plasma frequency is Drude's, unscreened. All electrons are taken to have one mean free path λ, which isn't calculated. Correlations that make electrons heavier are left out.", "The remaining notes are on the crystal's structure and ground state.", "r²SCAN puts grey tin, the reference for Sn, about 0.1 eV per atom too far below white tin, the metal (against the real difference in Mehl et al., arXiv:2010.07168). So a metal's formation energy can be about 0.1 eV too high for each Sn atom, as our fit to measured intermetallics also finds, with a wide scatter. That changes its energy above the hull only where elemental Sn is a competing phase."], "values": {"plasma_frequency_eV": 6.26, "rms_fermi_velocity_1e5_m_per_s": 9.13, "resistivity_times_mean_free_path_1e-16_ohm_m2": 12.1, "lowest_plasma_frequency_eV": 5.42, "highest_plasma_frequency_eV": 6.71, "resistivity_times_mean_free_path_along_best_axis_1e-16_ohm_m2": 11.0, "resistivity_times_mean_free_path_along_worst_axis_1e-16_ohm_m2": 14.8}, "structure": {"cell": {"a": 14.446, "b": 5.83, "c": 6.119, "beta": 111.55}, "sites": [["Zn", "4i", 0.0515, 0, 0.7334], ["Ga", "4g", 0, 0.2815, 0], ["Ga", "4i", 0.1814, 0, 0.1998], ["Ga", "8j", 0.1138, 0.28, 0.4757], ["Sn", "4i", 0.2662, 0, 0.8401]], "relaxed_in": "r²SCAN", "starting_structure": "a calculated one from the Alexandria database"}, "ground_state": {"method": "r²SCAN", "program": "dft", "energy_above_hull_meV_per_atom": 147, "magnetic_order": "none"}, "notes_on_the_results": {"notes": ["The plasma frequency is 6.71 eV along b, 6.58 at 7° from a and 5.42 at 7° from the normal to the ab plane, with a root mean square of 6.26. On their own k-mesh, these sums have 0.36 states per eV and atom at the Fermi level.", "The resistivity times λ is 11.0 × 10⁻¹⁶ Ω m² along b, 11.2 at 7° from a and 14.8 at 7° from the normal to the ab plane, with a harmonic mean of 12.1."]}, "run_times": {"this_property": ["r²SCAN single point with band energies, 11 runs (12 atoms, 200 k-points): from 9 s (bands at 94 k-points) to 68 s (bands at 1,963 k-points) on 16 vCPUs, summing to 7.1 min.", "BoltzTraP2, band interpolation and Boltzmann transport, 4 runs (12 atoms): from 7 s (8 bands, 94 irreducible k-points) to 29 s (9 bands, 1,963 irreducible k-points) on 4 vCPUs (AMD EPYC), summing to 62 s.", "BoltzTraP2, band interpolation and Boltzmann transport (12 atoms, 9 bands, 5,868 irreducible k-points): 2.2 min on 32 vCPUs (AMD EPYC).", "Together these used 3.1 vCPU-hours."]}}